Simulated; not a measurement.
{"formula": "Fe3Ni2", "space_group": "Immm", "property": "magnetic ground state among collinear orders", "method": {"name": "r²SCAN", "program": "dft", "known_error": "On metals of V to Ni other than oxides and halides in our tests, it told rightly whether a magnet has a net moment or is an antiferromagnet in 82 of 96, made strong magnets' net moments 14% too large on average, and gave moments to 13 of 22 that have no magnetic order. Its competing phases and elements may have used one too. Put on one zero, their energies agreed within 0.13 meV per atom in nine of ten, but about one magnetic run in fifty ended in another state."}, "notes": ["The moments are spins alone, and a site's is that within a sphere whose radius is about 0.4 of its atom's shortest bond.", "A label such as Fe1 counts that element's sites, in the structure's order.", "Moments that are too large can reverse the polarisation's sign, as they do in iron.", "r²SCAN puts the magnetic metals Cr, Fe and Co too low in energy beside many of their compounds, so one that has been made can seem unstable, most of all where that element is among its competing phases.", "In our tests r²SCAN made most magnetic metals' net moments too large, a few by over half. A weak moment can be several times too large, and even a large one may not be real."], "caution": "Some of these results are doubtful; see the notes after them.", "structure": {"cell": {"a": 2.568, "b": 3.358, "c": 13.245}, "sites": [["Fe", "2a", 0, 0, 0], ["Fe", "4i", 0, 0, 0.1987], ["Ni", "4i", 0, 0, 0.4018]], "relaxed_in": "r²SCAN", "starting_structure": "a calculated one from the Alexandria database"}, "values": {"magnetic_order": "ferromagnetic", "kind_of_order_is_decided_in_this_method": true, "net_moment_μB_per_formula_unit": 10.11, "magnetisation_T": 2.06, "site_moments_μB": {"Fe1": 3.02, "Fe2": 2.95, "Ni": 0.84}, "spin_polarisation_at_fermi_level_percent": -58, "list_of_orders": [{"order": "parallel spins", "energy_meV_per_magnetic_atom": 0}, {"order": "spins opposed in none of the Fe2–Fe2 pairs at 2.51 Å and all of the Fe1–Fe2 pairs at 2.63 Å", "energy_meV_per_magnetic_atom": 104}, {"order": "spins opposed in all of the Fe2–Fe2 pairs at 2.51 Å and none of the Fe1–Fe2 pairs at 2.63 Å", "energy_meV_per_magnetic_atom": 130}]}, "measured": ["Measured on Fe0.6Ni0.4 (alloy, Fm-3m): ordered moment 0.83 μB (polycrystal, for Ni, 298 K, disordered, neutron scattering).", "Measured on Fe0.6Ni0.4 (alloy, L1_0, P4/mmm): saturation magnetisation 1.847 T (film, partially ordered, alternate monolayer deposition).", "Measured on Fe0.6Ni0.4 (alloy, L1_0, P4/mmm): saturation magnetisation 1.847 T (film).", "Measured on Fe0.6Ni0.4 (alloy, Fm-3m): saturation moment per atom 1.673 μB (5 K, SQUID magnetometry).", "Measured on Fe0.6Ni0.4 (alloy, Fm-3m): saturation moment per atom 1.82 μB.", "Measured on Fe0.6Ni0.4 (alloy, Fm-3m): saturation moment per atom 1.8 μB (experimental value quoted from Swartzendruber et al.)."], "ground_state": {"method": "r²SCAN", "program": "dft", "energy_above_hull_meV_per_atom": 37}, "notes_on_the_results": {"notes": ["By their coarse meshes of k-points, the list's energies can be several meV off.", "The polarisation is averaged over about 0.1 eV, and is negative since it favours the minority spin.", "Another structure of this formula, one from the Materials Project in space group P4/mmm, lies 18 meV per atom below the crystal.", "This is the lowest state found from 13 collinear starts. The list's distances and energies, per Fe or Ni atom, are from rougher runs with fewer k-points, on the structure relaxed from parallel spins. With the two compared states relaxed and with the full k-points, the best other state (spins opposed in all of the Fe2–Fe2 pairs at 2.51 Å and none of Fe1–Fe2 at 2.63 Å) lies 68 meV per Fe or Ni atom higher. The list leaves out further states, from +154 up.", "The best other state, which lay at +130 meV per Fe or Ni atom in the rougher runs, has relaxed into a structure that differs from the ground state's by a strain of up to 7.5% and shifts of up to 0.06 Å. A start with parallel spins that is relaxed from there reaches no clearly lower form."]}}